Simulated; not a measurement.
{"formula": "TiCr2Co9", "space_group": "R3m", "property": "Bader charges", "method": {"name": "r²SCAN, with Bader's analysis of the density", "program": "our DFT code", "known_error": "In our tests on over 100 crystals, our DFT code's and VASP's mean charges of an element differed by 0.01 e in the median, and by about 0.3 e at most, in perchlorates, where our DFT code's match a calculation with all the electrons."}, "notes": ["Sites are numbered by element in the order of the structure's list, and are given only where an element's atoms differ by 0.05 e or more.", "A Bader charge is not an oxidation state: in a salt it's usually smaller, and in an alloy it also counts how the atoms share the space.", "Our own script averages the atoms' charges, and gives any maximum of the density on a bond between two like atoms of a non-metal or metalloid to those atoms.", "Electrons between the atoms, as in an electride, count as an atom's unless the density has a maximum there.", "The remaining notes are on the crystal's structure and ground state.", "r²SCAN puts the magnetic metals Cr, Fe and Co too low in energy beside many of their compounds, so one that has been made can seem unstable, most of all where that element is among its competing phases.", "r²SCAN can give a metal moments that are too large, or that the real one lacks, and can choose the wrong order."], "structure": {"cell": {"a": 5.027, "c": 18.391}, "sites": [["Ti", "3a", 0, 0, 0], ["Cr", "3a", 0, 0, 0.2222], ["Cr", "3a", 0, 0, 0.4392], ["Co", "9b", 0.1622, 0.8378, 0.5523], ["Co", "9b", 0.1612, 0.8388, 0.7774], ["Co", "9b", 0.1706, 0.8294, 0.332]], "relaxed_in": "r²SCAN", "starting_structure": "a calculated one, made by putting other elements into a structure from the Materials Project or the Crystallography Open Database and relaxing it with the learned potential PET-OMat"}, "values": {"mean_charges_e": {"Ti": 1.38, "Cr": 0.76, "Co": -0.32}, "charges_of_unlike_sites_e": {"Co1": -0.3, "Co2": -0.3, "Co3": -0.36}, "mean_basin_volumes_Å3": {"Ti": 8.8, "Cr": 9.9, "Co": 11.7}}, "ground_state": {"method": "r²SCAN", "program": "our DFT code", "energy_above_hull_meV_per_atom": 123, "magnetic_order": "ferrimagnetic"}, "run_times": {"this_property": ["Our DFT code, r²SCAN single point with Bader charges (12 atoms, 700 k-points, spin-polarised): 63 s on 16 vCPUs (AMD EPYC)."]}}